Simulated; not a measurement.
{"formula": "CuGeAs2", "space_group": "I-42d", "property": "optical response and colour of a metal", "method": {"name": "r²SCAN", "program": "dft", "known_error": "In our tests on 21 metals, its reflectance near 633 nm missed the measured one by 4 percentage points in the median, but by 19 to 28 in copper, TiN and AuAl₂, and in an earlier test by 38 in VN."}, "notes": ["The spectrum is that of independent particles, without local fields or spin–orbit coupling. The free electrons' damping isn't calculated, but taken as 0.1 eV. The transitions between bands are smeared by 0.1 eV, and their lifetimes, which would smooth peaks and dips, are left out.", "A reflectance is a flat surface's at normal incidence, and the colour is that of its mirror reflection in daylight. They and ε are means over polarisations. The film is free-standing and has that mean ε, and the sunlight is AM1.5G. The sphere is far smaller than the wavelength, and a value for a range is a mean over photon energy. The dip is the lowest clear local minimum from 390 to 750 nm, and its place is only rough.", "r²SCAN puts the filled d bands of Cu too high, so any transitions from them begin too low, in a true metal by some tenths of an eV.", "The lowest plasmon is taken as the first energy at which ε₁ rises through zero with an ε₂ under 2, or under 5 if that zero is sharp. The strongest peak of energy loss can lie far higher. Over 8 eV ε₁ often grazes zero, so the plasmon can be many eV wide, and another zero could have counted. Its energy hasn't been tested against measurement."], "values": {"unscreened_plasma_energy_of_free_electrons_eV": 4.18, "least_unscreened_plasma_energy_over_polarisations_eV": 4.06, "polarisation_of_plasmon_and_onset": "none, as they are those of the mean ε", "lowest_plasmon_eV": 17.02, "interband_onset_eV": null, "reflectance_percent": {"450 nm": 34, "550 nm": 29, "633 nm": 28, "650 nm": 28}, "permittivity_at_633_nm": {"ε1": 3.4, "ε2": 6.3}, "dip_in_reflectance": {"wavelength_nm": 650, "reflectance_percent": 28}, "interband_ε2": {"0.5 eV": 22, "0.75 eV": 19, "1 eV": 17, "1.25 eV": 12, "1.5 eV": 8.5, "2 eV": 6.3, "3 eV": 8.8, "5 eV": 11}, "colour_CIELAB": {"L*": 61, "a*": 1, "b*": -6, "C*": 6}, "sunlight_absorbed_by_an_opaque_piece_percent": 53, "daylight_through_a_10_nm_film_percent": 51, "width_of_hyperbolic_range_eV": 0.0, "absorption_of_a_small_sphere_in_water_um2_per_um3": {"400 to 700 nm": 15, "700 to 1350 nm": 13}, "mean_interband_ε2_from_800_to_2500_nm": 15}, "structure": {"cell": {"a": 5.577, "c": 10.932}, "sites": [["Cu", "4a", 0, 0, 0], ["Ge", "4b", 0, 0, 0.5], ["As", "8d", 0.234, 0.25, 0.125]], "relaxed_in": "r²SCAN", "starting_structure": "a calculated one from the Alexandria database"}, "ground_state": {"method": "r²SCAN", "program": "dft", "energy_above_hull_meV_per_atom": 33, "magnetic_order": "none"}, "notes_on_the_results": {"notes": ["The free electrons' plasma energy is 4.18 eV (4.1 across c and 4.4 along c). The mean ε₁ first rises through zero at 1.75 eV, but with an ε₂ of 5.7 that is too damped to count as a plasmon. The lowest zero that is sharp, or has little loss, is the plasmon at 17.02 eV.", "Up to 8 eV, the mean ε₂ of the transitions between bands has a local peak of 13 at 3.8 eV. It is already over 1 at 0.3 eV, the lowest energy that is looked at, so no onset is given. A clear window, in which it stays under 1 just above the plasmon, is looked for only where the plasmon lies under 5 eV.", "At 633 nm, depending on the polarisation, it reflects 30% across c and 24% along c, a contrast of 6 points.", "Between 0.5 and 5 eV, a small sphere of it in water absorbs with its most prominent peak at 1.67 eV, where its cross-section for each volume is 26 μm² per μm³ and ε is −2.2 + 5.7i for the polarisation that absorbs most. By 5 eV that cross-section has risen further, to 47. The sphere's plasmon needs ε₁ near −3.5 and a small ε₂.", "From 3.87 eV to 4.27 eV, ε₁ is negative for one polarisation and positive for another, and that is the widest of several such stretches. But to count as hyperbolic it has to be larger in size than ε₂ in both, and no such range is 0.05 eV wide. Within that stretch it comes nearest at 4.00 eV, where ε is 4.7 + 12i across c and −1.1 + 10i along c."]}, "run_times": {"this_property": ["r²SCAN single point with independent-particle optics (8 atoms, 392 k-points, 49 empty bands, k·p interpolation between the k-points): 15 min on 4 vCPUs (AMD EPYC)."]}}